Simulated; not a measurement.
{"formula": "RbIn3Br4", "space_group": "Cmmm", "property": "relaxed structure and formation energy", "method": {"name": "r²SCAN+rVV10", "program": "dft"}, "notes": ["A learned potential took the relaxation's first steps, and DFT finished it. No distortion of lower symmetry was looked for, except any that an order of spins or orbitals brings, so the crystal may be unstable against one.", "The hull is built from a list of measured and predicted phases of these elements, in the same method. Most of those were relaxed by a learned potential and then loosely by DFT, which in a few left the potential's cell as it was.", "A label such as In1 counts that element's sites, in the structure's order.", "The formation energy is relative to bcc Rb, fcc In and solid Br₂.", "Our list of phases has no other structure of this formula, so none was compared.", "The gap of a halide in r²SCAN+rVV10 is typically 25 to 35% too narrow, by our tests."], "values": {"formation_energy_eV_per_atom": -0.988, "energy_above_hull_meV_per_atom": 72, "cohesive_energy_eV_per_atom": 2.83, "band_gap_eV": 1.64, "gap_is_direct": true, "least_direct_gap_eV": 1.64, "density_g_per_cm3": 4.27, "volume_Å3_per_atom": 36.45, "magnetic_order": "none", "dimensions_of_bonding": 3, "is_polar": false, "nearest_neighbours_Å": {"In–Br": 3.28, "Rb–Br": 3.34}, "neighbours": {"Rb": "6 Br (2 at 3.34 and 4 at 3.35 Å) [RbBr₆ octahedron]", "In1": "6 Br at 3.28 Å [InBr₆ octahedron]", "In2": "6 Br (2 at 3.31 and 4 at 3.32 Å) [InBr₆ octahedron]", "Br1": "4 In (2 at 3.28 and 2 at 3.31 Å) and 2 Rb at 3.35 Å", "Br2": "5 In (1 at 3.28 and 4 at 3.32 Å) and 1 Rb at 3.34 Å"}, "lowest_mixture_of_other_formulas": [{"formula": "RbInBr3", "space_group": "P-3", "share_of_atoms": 0.625, "formation_energy_eV_per_atom": -1.4, "structure_is_by_analogy": true}, {"formula": "InBr", "space_group": "Cmcm", "share_of_atoms": 0.25, "formation_energy_eV_per_atom": -0.741, "structure_is_from": "the Materials Project"}, {"formula": "In", "share_of_atoms": 0.125}], "energy_above_that_mixture_meV_per_atom": 72}, "structure": {"cell": {"a": 9.369, "b": 13.258, "c": 4.695}, "sites": [["Rb", "2a", 0, 0, 0], ["In", "2b", 0.5, 0, 0], ["In", "4f", 0.25, 0.25, 0.5], ["Br", "4h", 0.2552, 0, 0.5], ["Br", "4i", 0, 0.2522, 0]], "relaxed_in": "r²SCAN+rVV10", "before_relaxation": {"source": "a calculated one from the Alexandria database", "space_group": "Cmmm", "cell": {"a": 9.564, "b": 13.527, "c": 4.795}, "sites": [["Rb", "2a", 0, 0, 0], ["In", "2b", 0.5, 0, 0], ["In", "4f", 0.25, 0.25, 0.5], ["Br", "4h", 0.256, 0, 0.5], ["Br", "4i", 0, 0.2526, 0]]}}, "notes_on_the_results": {"notes": ["Through its 6 Br, In1 shares edges with 10 In. Through its 6 Br, In2 shares edges with 8 In, and corners with 6 In (In–Br–In 178 to 179°). That count leaves out Rb.", "The relaxed crystal is itself among the listed phases, one from Alexandria.", "No moments survive from a start with parallel spins.", "The band gap is direct, at Γ. The valence bands are as high at the zone-boundary point k = (0, 1, 0.5), to within 0.01 eV. Here k is in the reciprocal axes of the conventional cell."], "on_the_method": {"known_error": "On compounds with a large volume per atom in our tests, it missed measured formation enthalpies by 0.06 eV per atom and volumes by 1.7% on average. Its competing phases and elements may have used any of our builds. Put on one zero, their energies agreed within 0.13 meV per atom in nine of ten, but about one magnetic run in fifty ended in another state."}}, "run_times": {"relaxation_and_ground_state": ["The learned potential PET-MAD, first guess at the structure, which DFT may not use (8 atoms): 21 s on 4 vCPUs (Intel Xeon).", "r²SCAN+rVV10 single point (8 atoms, 32 k-points, spin-polarised): 16 s on 4 vCPUs (Intel Xeon).", "r²SCAN+rVV10 relaxation (8 atoms, 32 k-points, 5 steps): 17 s on 4 vCPUs (Intel Xeon).", "r²SCAN+rVV10 relaxation (8 atoms, 120 k-points, 4 steps): 8 s on 16 vCPUs (Intel Xeon).", "r²SCAN+rVV10 single point with band energies (8 atoms, 32 k-points, bands at 79 k-points): 5 s on 16 vCPUs (Intel Xeon).", "r²SCAN+rVV10 single point with band energies (8 atoms, 32 k-points, bands at 27 k-points): 17 s on 4 vCPUs (Intel Xeon).", "Together these used 8.2 vCPU-minutes."]}}